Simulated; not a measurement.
{"formula": "WO3", "space_group": "P2_1/c", "property": "a dopant's or impurity's charge states, levels and formation energy", "of": {"defect": "Ru on W's site"}, "series": ["Guests on W's site in WO3 (P2_1/c)", "Ru on W's site in different crystals"], "results": {"r²SCAN": {"method": {"name": "r²SCAN supercell at one k-point, searched from several starting structures in PBEsol, corrected for its size, and set against HSE06's band edges, with the energies of the states that are stable or nearly so from a larger supercell of 160 atoms", "program": "VASP 6.6.1 for the supercells and the alignment of the band edges, and our DFT code for the host's permittivities, gap in HSE06 and competing phases, with our own scripts for the search, the relaxations and the size correction", "known_error": "As it's run here, against 33 measured levels of 4d and 5d metals on a site (21 in Si or Ge), this method was 0.18 eV off on average, or 14% of the gap (35% at worst), and mostly too high, where guessing mid-gap is 26% off. Any that it didn't find in the gap (5) count as at its edge. That passed our mark. The tests of the method as it's run here weren't blind: the calculation, and our rules for which values count, were refined after results on those cases had been seen, though nothing was fitted to them. Formation energies were checked only for 8 interstitial 3d metals in Si, and were 0.43 eV (16%) from measured ones on average, and mostly too low.", "formation_energies": "They are VASP's, all raised by 0.17 eV, which is our DFT code's difference from it on single points at a charge of 0, each with its own elements. That is because VASP's PAW files here are lighter. At a charge of −4 the shifted energy still lies about 0.26 eV below our DFT code's."}, "values": {"host_band_gap_in_HSE06_eV": 3.1, "stable_charges": [2, 1, 0, -1, -2, -4], "further_charges_may_be_stable": true, "transition_levels": [{"charges": "+2/+1", "above_valence_band_eV": 1.12, "below_conduction_band_eV": 1.98}, {"charges": "+1/0", "above_valence_band_eV": 1.29, "below_conduction_band_eV": 1.82}, {"charges": "0/-1", "above_valence_band_eV": 1.56, "below_conduction_band_eV": 1.54}, {"charges": "-1/-2", "above_valence_band_eV": 2.16, "below_conduction_band_eV": 0.95}, {"charges": "-2/-4", "above_valence_band_eV": 2.77, "below_conduction_band_eV": 0.33}], "formation_energy_with_fermi_level_at_valence_band_top_eV": {"+2": -0.22, "+1": 0.9, "0": 2.18, "-1": 3.75, "-2": 5.9, "-3": 8.69, "-4": 11.44}, "formation_energy_with_fermi_level_in_mid_gap_eV": 2.18, "growth_for_these_energies": {"favours_the_defect": "most", "chemical_potentials_from_elements_at_0_K_eV": {"Ru": -1.39, "W": -5.96}, "in_equilibrium_with": ["O₂ gas at 1000 K and 1 bar", "solid RuO₂ from the Materials Project"]}, "unpaired_electrons": {"+2": 0, "+1": 1, "0": 2, "-1": 3, "-2": 2, "-4": 0}, "capture_of_a_carrier": {"charge_before": -1, "captures": "hole", "zero_phonon_line_eV": 1.56, "relaxation_energy_eV": 0.72, "mean_phonon_energy_meV": 70, "huang_rhys_factor": 10.3, "classical_barrier_to_nonradiative_capture_eV": 0.24, "emission_peak_if_radiative_eV": 0.84, "emission_width_at_300_K_eV": 0.57}}, "bader_charges": {"method": "Bader's partition of r²SCAN's density in our DFT code, on VASP's structures and spins, in units of e. They are usually much smaller than formal charges.", "by_the_cell's_charge": {"+2": {"guest": 2.58, "atom_that_it_replaces": 3.18, "nearest_neighbours": [{"element": "O", "count": 5, "mean_charge": -0.78, "in_the_perfect_crystal": -1.07}]}, "+1": {"guest": 2.47, "atom_that_it_replaces": 3.18, "nearest_neighbours": [{"element": "O", "count": 5, "mean_charge": -0.84, "in_the_perfect_crystal": -1.07}]}, "0": {"guest": 2.37, "atom_that_it_replaces": 3.18, "nearest_neighbours": [{"element": "O", "count": 6, "mean_charge": -0.92, "in_the_perfect_crystal": -1.06}]}, "−1": {"guest": 2.26, "atom_that_it_replaces": 3.18, "nearest_neighbours": [{"element": "O", "count": 6, "mean_charge": -0.97, "in_the_perfect_crystal": -1.06}]}, "−2": {"guest": 2.11, "atom_that_it_replaces": 3.18, "nearest_neighbours": [{"element": "O", "count": 6, "mean_charge": -0.98, "in_the_perfect_crystal": -1.06}]}, "−4": {"guest": 1.84, "atom_that_it_replaces": 3.18, "nearest_neighbours": [{"element": "O", "count": 6, "mean_charge": -1.0, "in_the_perfect_crystal": -1.06}]}}}, "second_code": {"method": "Our DFT code repeated the stable states in r²SCAN as single points on VASP's structures and spins, with its own PAW files and its own energies of the elements. It then searched each for a lower electronic state, with the spin free and the atoms held. The structures, the band edges, any change in a larger supercell and any hydrogen-like estimate are taken from the first calculation, so those aren't checked.", "levels_above_valence_band": {"(+2/+1)": {"VASP_eV": 1.12, "dft_eV": 1.14, "difference_as_percent_of_the_gap": 0.5}, "(+1/0)": {"VASP_eV": 1.29, "dft_eV": 1.32, "difference_as_percent_of_the_gap": 1.1}, "(0/−1)": {"VASP_eV": 1.56, "dft_eV": 1.59, "difference_as_percent_of_the_gap": 1.0}, "(−1/−2)": {"VASP_eV": 2.16, "dft_eV": 2.2, "difference_as_percent_of_the_gap": 1.5}, "(−2/−4)": {"VASP_eV": 2.77, "dft_eV": 2.86, "difference_as_percent_of_the_gap": 2.8}}, "formation_energy_from_the_elements_in_mid_gap": {"VASP_eV": 6.58, "dft_eV": 6.75, "difference_as_percent": 2.7}, "search_by_charge": {"+2": "It found no state more than 0.05 eV lower.", "+1": "It found no state more than 0.05 eV lower.", "0": "It found no state more than 0.05 eV lower.", "−1": "It found no state more than 0.05 eV lower.", "−2": "It found no state more than 0.05 eV lower.", "−4": "It found no state more than 0.05 eV lower."}}, "g0w0": {"method": "Our DFT code ran G₀W₀ from r²SCAN, without spin–orbit coupling, on the host's own cell, with a k-mesh of 3×3×2, and on the defect's closed shells, with the supercell's 64 sites and one k-point. A closed shell's quasiparticle gives the level with the atoms held, and our own code corrects that for the cell's size, taking its charge as a point. VASP's energy of the relaxation that follows is added where an electron leaves, and subtracted where one arrives. A level that takes several electrons at once is the mean of its steps. These levels weren't converged in the cell's size or checked against measurements, and a d or f level can depend strongly on the functional from which G₀W₀ starts.", "host's_gap_eV": 3.21, "levels": {"(+2/+1)": {"r²SCAN's_level_as_percent_of_HSE06's_gap": 36, "G₀W₀'s_level_above_its_valence_band_eV": 0.87, "as_percent_of_its_gap": 27, "steps": [{"from_charge": 2, "to_charge": 1, "G₀W₀'s_level_with_the_atoms_held_eV": 1.46, "r²SCAN's_relaxation_energy_eV": 0.59, "change_in_a_larger_supercell_eV": 0.01}]}}}}, "HSE06": {"method": {"name": "HSE06 supercell at one k-point, with the atoms relaxed from where r²SCAN left them after a search in PBEsol, and from its own state with a further hole, and corrected for its size, with r²SCAN's changes of energy in a larger supercell of 160 atoms", "program": "Our DFT code, after the semilocal runs in VASP 6.6.1, with our own scripts for the search, the relaxations and the size correction", "known_error": "As it's run here, against 33 measured levels of 4d and 5d metals on a site (21 in Si or Ge), this method was 0.12 eV off on average, or 10% of the gap (32% at worst), and mostly too high, where guessing mid-gap is 26% off. Any that it didn't find in the gap (6) count as at its edge. That passed our mark. The tests of the method as it's run here weren't blind: the calculation, and our rules for which values count, were refined after results on those cases had been seen, though nothing was fitted to them."}, "values": {"host_band_gap_eV": 3.17, "stable_charges": [2, 1, 0, -1, -2, -3, -4], "transition_levels": [{"charges": "+2/+1", "above_valence_band_eV": 0.73, "below_conduction_band_eV": 2.44}, {"charges": "+1/0", "above_valence_band_eV": 0.96, "below_conduction_band_eV": 2.21}, {"charges": "0/-1", "above_valence_band_eV": 1.35, "below_conduction_band_eV": 1.82}, {"charges": "-1/-2", "above_valence_band_eV": 2.03, "below_conduction_band_eV": 1.13}, {"charges": "-2/-3", "above_valence_band_eV": 2.8, "below_conduction_band_eV": 0.37}, {"charges": "-3/-4", "above_valence_band_eV": 2.95, "below_conduction_band_eV": 0.21}], "capture_of_a_carrier": {"charge_before": 0, "captures": "electron", "zero_phonon_line_eV": 1.82, "relaxation_energy_eV": 1.01, "mean_phonon_energy_meV": 90, "huang_rhys_factor": null, "classical_barrier_to_nonradiative_capture_eV": 0.16, "emission_peak_if_radiative_eV": 0.8, "emission_width_at_300_K_eV": 0.73}}}, "DD-RSH-CAM": {"method": {"name": "DD-RSH-CAM supercell at one k-point, with the atoms relaxed from where r²SCAN left them after a search in PBEsol, and from its own state with a further hole, and corrected for its size, with r²SCAN's changes of energy in a larger supercell of 160 atoms", "program": "Our DFT code, after the semilocal runs in VASP 6.6.1, with our own scripts for the search, the relaxations and the size correction", "known_error": "As it's run here, against 31 measured levels of 4d and 5d metals on a site (21 in Si or Ge), this method was 0.17 eV off on average, or 13% of the gap (32% at worst), and mostly too high, where guessing mid-gap is 25% off. Any that it didn't find in the gap (6) count as at its edge. That passed our mark. It gave no value for 2 more. The tests of the method as it's run here weren't blind: the calculation, and our rules for which values count, were refined after results on those cases had been seen, though nothing was fitted to them."}, "values": {"host_band_gap_eV": 3.86, "stable_charges": [2, 1, 0, -1, -2, -3, -4], "transition_levels": [{"charges": "+2/+1", "above_valence_band_eV": 0.04, "below_conduction_band_eV": 3.82}, {"charges": "+1/0", "above_valence_band_eV": 1.42, "below_conduction_band_eV": 2.44}, {"charges": "0/-1", "above_valence_band_eV": 1.73, "below_conduction_band_eV": 2.13}, {"charges": "-1/-2", "above_valence_band_eV": 2.49, "below_conduction_band_eV": 1.37}, {"charges": "-2/-3", "above_valence_band_eV": 3.33, "below_conduction_band_eV": 0.53}, {"charges": "-3/-4", "above_valence_band_eV": 3.61, "below_conduction_band_eV": 0.25}], "capture_of_a_carrier": {"charge_before": 0, "captures": "electron", "zero_phonon_line_eV": 2.13, "relaxation_energy_eV": 0.99, "mean_phonon_energy_meV": 84, "huang_rhys_factor": 11.9, "classical_barrier_to_nonradiative_capture_eV": 0.33, "emission_peak_if_radiative_eV": 1.14, "emission_width_at_300_K_eV": 0.71}}}}, "agreement": "The functionals r²SCAN, HSE06 and DD-RSH-CAM agree that this defect can turn positive (a donor level) or negative (an acceptor level), but not on its charges: in r²SCAN it is stable at a charge of +2, +1, 0, −1, −2 and −4; in HSE06 and DD-RSH-CAM at +2, +1, 0, −1, −2, −3 and −4. A level counts here however deep it is, and needn't dope the crystal. Further charges may be stable in r²SCAN. Of the levels that can be compared, (+2/+1) differs most: r²SCAN, HSE06 and DD-RSH-CAM put it 36%, 23% and 1% of the way up their gaps, and differ by 35% of the gap. These results aren't independent: the hybrids start from r²SCAN's structures and spins, from each other's, or from their own with a further hole, and try no other charge, and r²SCAN takes HSE06's band edges.", "formation_energy_from_the_elements_in_mid_gap": {"about": "The guest comes from its element at 0 K, and any atom that it replaces returns to its own, so no compound limits their chemical potentials. The Fermi level is in the middle of HSE06's gap, and each method has its own lowest charge there. The elements have r²SCAN's structures and magnetic orders in each method, but for weak moments and moves worth under 0.05 eV, and any change that r²SCAN found in a larger supercell is added in each, unless the notes on HSE06 say otherwise. Unless it's noted otherwise, the r²SCAN and rev-vdW-DF2 values are VASP's, shifted by our DFT code's difference from it on single points in r²SCAN. The HSE06 value comes from the same code and supercells as its levels, with no dispersion forces. The rev-vdW-DF2 value comes from single points in VASP on r²SCAN's structures and spins, at each charge within 0.5 eV of the lowest in r²SCAN. HSE06's and rev-vdW-DF2's formation energies haven't been checked against measurements. The charge in mid-gap is 0 in r²SCAN, −1 in HSE06, 0 in rev-vdW-DF2. HSE06's value rests on elemental Ru and W, and a hybrid is poorly suited to a metal with partly filled d bands.", "r²SCAN": {"program": "VASP, shifted towards our DFT code", "charge": 0, "energy_eV": 6.75}, "HSE06": {"program": "our DFT code", "charge": -1, "energy_eV": 6.61, "by_charge_with_fermi_level_at_valence_band_top_eV": {"+2": 5.16, "+1": 5.88, "0": 6.84, "−1": 8.19, "−2": 10.22, "−3": 13.02, "−4": 15.97}}, "rev-vdW-DF2": {"program": "VASP, shifted towards our DFT code", "charge": 0, "energy_eV": 6.5}, "agreement": {"on_the_sign": "they agree", "spread_eV": 0.25, "spread_as_percent_of_the_mean_size": 4}}, "explaining_quantities": {"about": "These are for the first supercell, and the charges that came out stable, except those whose energy is only an estimate. Each functional relaxes from the last one's structure, and stops once it's predicted to gain under 8 meV more (16 in r²SCAN, after its first step), so distances may be a few hundredths of an Å off its own minimum, or still the last one's. One k-point can split bonds that should be equal, by as much as 6% for a soft centre in a narrow gap, and so a splitting of that size doesn't show a real distortion. A guest's move off its site may be false too. Orbitals are Kohn–Sham ones at the supercell's one k-point, which misses the band edges, and count from that functional's own valence-band top with no correction for the cell's charge, so they aren't transition levels. The nearest atoms needn't all be bonded.", "host_band_edges_on_r²SCAN's_structure_with_the_mean_potentials_aligned": {"r²SCAN": {"valence_band_top_eV": 0.0, "conduction_band_bottom_eV": 2.1}, "HSE06": {"valence_band_top_eV": -0.67, "conduction_band_bottom_eV": 2.43}}, "host_static_permittivity_in_r²SCAN_principal_values": [10.3, 37.6, 60.6], "r²SCAN": {"moments_and_shares": "within VASP's atomic spheres", "nearest_atoms_of_the_replaced_atom_Å": {"O": [1.76, 1.81, 1.82, 1.99, 2.02, 2.18]}, "by_charge": {"+2": {"nearest_atoms_Å": {"O": [1.71, 1.75, 1.79, 1.8, 1.96, 2.14]}, "guest_off_its_site_Å": 0.12, "largest_move_of_a_host_atom_Å": 0.16, "the_cell's_moment_μB": 0, "highest_filled_orbital": {"eV": 0.1, "percent_on_the_guest": 0}, "lowest_empty_orbital": {"eV": 0.68, "percent_on_the_guest": 46}}, "+1": {"nearest_atoms_Å": {"O": [1.7, 1.79, 1.79, 1.94, 1.95, 2.13]}, "guest_off_its_site_Å": 0.07, "largest_move_of_a_host_atom_Å": 0.13, "the_cell's_moment_μB": 1, "moment_on_the_guest_μB": 0.53, "highest_filled_orbital": {"eV": 0.36, "percent_on_the_guest": 42}, "lowest_empty_orbital": {"eV": 0.84, "percent_on_the_guest": 46}}, "0": {"nearest_atoms_Å": {"O": [1.74, 1.8, 1.89, 1.91, 1.98, 2.11]}, "guest_off_its_site_Å": 0.09, "largest_move_of_a_host_atom_Å": 0.11, "the_cell's_moment_μB": 2, "moment_on_the_guest_μB": 1.12, "highest_filled_orbital": {"eV": 0.49, "percent_on_the_guest": 43}, "lowest_empty_orbital": {"eV": 1.05, "percent_on_the_guest": 48}}, "-1": {"nearest_atoms_Å": {"O": [1.8, 1.88, 1.9, 1.95, 1.95, 2.07]}, "guest_off_its_site_Å": 0.12, "largest_move_of_a_host_atom_Å": 0.1, "the_cell's_moment_μB": 3, "moment_on_the_guest_μB": 1.73, "highest_filled_orbital": {"eV": 0.6, "percent_on_the_guest": 44}, "lowest_empty_orbital": {"eV": 1.63, "percent_on_the_guest": 44}}, "-2": {"nearest_atoms_Å": {"O": [1.81, 1.91, 1.93, 1.95, 1.95, 2.07]}, "guest_off_its_site_Å": 0.13, "largest_move_of_a_host_atom_Å": 0.15, "the_cell's_moment_μB": 2, "moment_on_the_guest_μB": 1.27, "highest_filled_orbital": {"eV": 1.43, "percent_on_the_guest": 49}, "lowest_empty_orbital": {"eV": 2.11, "percent_on_the_guest": 40}}, "-4": {"nearest_atoms_Å": {"O": [1.92, 1.92, 1.93, 1.94, 1.96, 2.02]}, "guest_off_its_site_Å": 0.19, "largest_move_of_a_host_atom_Å": 0.25, "the_cell's_moment_μB": 0, "highest_filled_orbital": {"eV": 1.72, "percent_on_the_guest": 57}, "lowest_empty_orbital": {"eV": 2.12, "percent_on_the_guest": 1}}}}, "HSE06": {"moments_and_shares": "Hirshfeld's and Voronoi's, in our DFT code", "nearest_atoms_of_the_replaced_atom_Å": {"O": [1.74, 1.8, 1.81, 1.98, 2.01, 2.18]}, "by_charge": {"+2": {"nearest_atoms_Å": {"O": [1.68, 1.71, 1.74, 1.75, 2.01, 2.15]}, "guest_off_its_site_Å": 0.13, "largest_move_of_a_host_atom_Å": 0.2, "the_cell's_moment_μB": 0, "highest_filled_orbital": {"eV": 0.15, "percent_on_the_guest": 0}, "lowest_empty_orbital": {"eV": 1.57, "percent_on_the_guest": 40}}, "+1": {"nearest_atoms_Å": {"O": [1.67, 1.76, 1.76, 1.93, 1.94, 2.12]}, "guest_off_its_site_Å": 0.07, "largest_move_of_a_host_atom_Å": 0.16, "the_cell's_moment_μB": 1, "moment_on_the_guest_μB": 0.47, "highest_filled_orbital": {"eV": 0.08, "percent_on_the_guest": 30}, "lowest_empty_orbital": {"eV": 1.96, "percent_on_the_guest": 40}}, "0": {"nearest_atoms_Å": {"O": [1.7, 1.74, 1.91, 1.92, 1.97, 2.1]}, "guest_off_its_site_Å": 0.11, "largest_move_of_a_host_atom_Å": 0.15, "the_cell's_moment_μB": 2, "moment_on_the_guest_μB": 1.09, "highest_filled_orbital": {"eV": 0.2, "percent_on_the_guest": 32}, "lowest_empty_orbital": {"eV": 2.24, "percent_on_the_guest": 42}}, "-1": {"nearest_atoms_Å": {"O": [1.77, 1.89, 1.89, 1.94, 1.95, 2.06]}, "guest_off_its_site_Å": 0.13, "largest_move_of_a_host_atom_Å": 0.1, "the_cell's_moment_μB": 3, "moment_on_the_guest_μB": 1.77, "highest_filled_orbital": {"eV": 0.43, "percent_on_the_guest": 36}, "lowest_empty_orbital": {"eV": 2.69, "percent_on_the_guest": 39}}, "-2": {"nearest_atoms_Å": {"O": [1.78, 1.94, 1.94, 1.95, 1.95, 2.07]}, "guest_off_its_site_Å": 0.13, "largest_move_of_a_host_atom_Å": 0.15, "the_cell's_moment_μB": 2, "moment_on_the_guest_μB": 1.28, "highest_filled_orbital": {"eV": 1.38, "percent_on_the_guest": 47}, "lowest_empty_orbital": {"eV": 3.29, "percent_on_the_guest": 10}}, "-3": {"nearest_atoms_Å": {"O": [1.91, 1.92, 1.93, 1.95, 1.95, 2.05]}, "guest_off_its_site_Å": 0.15, "largest_move_of_a_host_atom_Å": 0.22, "the_cell's_moment_μB": 1, "moment_on_the_guest_μB": 0.78, "highest_filled_orbital": {"eV": 1.76, "percent_on_the_guest": 50}, "lowest_empty_orbital": {"eV": 3.22, "percent_on_the_guest": 2}}, "-4": {"nearest_atoms_Å": {"O": [1.93, 1.93, 1.93, 1.94, 1.98, 2.02]}, "guest_off_its_site_Å": 0.2, "largest_move_of_a_host_atom_Å": 0.25, "the_cell's_moment_μB": 0, "highest_filled_orbital": {"eV": 2.01, "percent_on_the_guest": 51}, "lowest_empty_orbital": {"eV": 3.12, "percent_on_the_guest": 0}}}}, "DD-RSH-CAM": {"moments_and_shares": "Hirshfeld's and Voronoi's, in our DFT code", "nearest_atoms_of_the_replaced_atom_Å": {"O": [1.73, 1.79, 1.8, 1.97, 1.99]}, "by_charge": {"+2": {"nearest_atoms_Å": {"O": [1.65, 1.68, 1.71, 1.72, 2.02]}, "guest_off_its_site_Å": 0.13, "largest_move_of_a_host_atom_Å": 0.21, "the_cell's_moment_μB": 0, "highest_filled_orbital": {"eV": 0.14, "percent_on_the_guest": 0}, "lowest_empty_orbital": {"eV": 2.26, "percent_on_the_guest": 40}}, "+1": {"nearest_atoms_Å": {"O": [1.73, 1.88, 1.88, 1.89, 1.89, 2.06]}, "guest_off_its_site_Å": 0.19, "largest_move_of_a_host_atom_Å": 0.15, "the_cell's_moment_μB": 1, "moment_on_the_guest_μB": 1.51, "highest_filled_orbital": {"eV": -0.04, "percent_on_the_guest": 0}, "lowest_empty_orbital": {"eV": 3.54, "percent_on_the_guest": 8}}, "0": {"nearest_atoms_Å": {"O": [1.76, 1.85, 1.86, 1.94, 1.96, 1.98]}, "guest_off_its_site_Å": 0.22, "largest_move_of_a_host_atom_Å": 0.11, "the_cell's_moment_μB": 2, "moment_on_the_guest_μB": 1.81, "highest_filled_orbital": {"eV": 0.12, "percent_on_the_guest": 1}, "lowest_empty_orbital": {"eV": 3.63, "percent_on_the_guest": 44}}, "-1": {"nearest_atoms_Å": {"O": [1.74, 1.88, 1.88, 1.94, 1.94, 2.05]}, "guest_off_its_site_Å": 0.13, "largest_move_of_a_host_atom_Å": 0.1, "the_cell's_moment_μB": 3, "moment_on_the_guest_μB": 1.84, "highest_filled_orbital": {"eV": 0.14, "percent_on_the_guest": 0}, "lowest_empty_orbital": {"eV": 3.58, "percent_on_the_guest": 35}}, "-2": {"nearest_atoms_Å": {"O": [1.76, 1.93, 1.94, 1.95, 1.95, 2.08]}, "guest_off_its_site_Å": 0.13, "largest_move_of_a_host_atom_Å": 0.15, "the_cell's_moment_μB": 2, "moment_on_the_guest_μB": 1.34, "highest_filled_orbital": {"eV": 1.21, "percent_on_the_guest": 48}, "lowest_empty_orbital": {"eV": 4.05, "percent_on_the_guest": 0}}, "-3": {"nearest_atoms_Å": {"O": [1.91, 1.92, 1.93, 1.95, 1.95, 2.06]}, "guest_off_its_site_Å": 0.15, "largest_move_of_a_host_atom_Å": 0.22, "the_cell's_moment_μB": 1, "moment_on_the_guest_μB": 0.84, "highest_filled_orbital": {"eV": 1.64, "percent_on_the_guest": 51}, "lowest_empty_orbital": {"eV": 3.96, "percent_on_the_guest": 0}}, "-4": {"nearest_atoms_Å": {"O": [1.93, 1.93, 1.94, 1.94, 1.99, 2.04]}, "guest_off_its_site_Å": 0.2, "largest_move_of_a_host_atom_Å": 0.25, "the_cell's_moment_μB": 0, "highest_filled_orbital": {"eV": 2.08, "percent_on_the_guest": 49}, "lowest_empty_orbital": {"eV": 3.84, "percent_on_the_guest": 0}}}}}, "structure": {"host": {"relaxed_in": "r²SCAN", "relaxed_by": "our DFT code", "cell": {"a": 5.285, "b": 5.195, "c": 7.74, "beta": 91.36}, "sites": [["W", "4e", 0.2458, 0.2352, 0.2141], ["O", "4e", 0.0393, 0.5369, 0.2825], ["O", "4e", 0.2482, 0.1853, 0.494], ["O", "4e", 0.469, 0.5314, 0.7175]], "starting_structure": "a calculated one from the Materials Project"}, "defect_in_r²SCAN": {"supercell_vectors_Å": [[0.0, -10.39, 0.0], [10.571, 0.0, 0.012], [5.093, -5.195, 7.743]], "the_16_nearest_atoms_from_the_guest_by_charge_Å": {"+2": [["O", 0.11, 0.35, -1.67], ["O", -1.41, -1.04, -0.01], ["O", -0.94, 1.46, 0.45], ["O", 1.16, -1.37, 0.02], ["O", 1.59, 1.07, 0.45], ["O", 0.01, -0.35, 2.11], ["O", -2.44, 2.25, -1.64], ["W", 2.75, 2.47, 0.48], ["W", -2.66, 2.6, 0.45], ["O", -1.0, -3.65, 0.42], ["O", -3.63, 1.07, 0.45], ["O", -0.93, -1.5, -3.38], ["W", -2.59, -2.76, 0.48], ["W", -0.01, 0.06, 3.82], ["W", 2.76, -2.65, 0.5], ["O", 2.76, 2.25, -1.66]], "+1": [["O", 0.07, 0.43, -1.64], ["O", -1.49, -0.99, 0.05], ["O", 1.07, -1.44, 0.0], ["O", 1.52, 1.11, 0.48], ["O", -1.08, 1.54, 0.49], ["O", -0.04, -0.27, 2.11], ["W", -2.61, 2.54, 0.5], ["W", 2.62, 2.57, 0.49], ["W", -2.68, -2.64, 0.5], ["O", -1.01, -1.44, -3.37], ["O", -1.1, -3.62, 0.45], ["O", -2.56, 2.3, -1.65], ["W", 2.7, -2.67, 0.5], ["W", -0.08, 0.13, 3.83], ["O", 1.57, -1.08, -3.37], ["O", 3.75, -1.06, -0.03]], "0": [["O", 0.05, 0.38, -1.7], ["O", -1.47, -1.03, 0.03], ["O", 1.18, -1.48, -0.07], ["O", 1.48, 1.12, 0.48], ["O", -1.15, 1.56, 0.42], ["O", -0.04, -0.29, 2.09], ["W", 2.63, 2.56, 0.48], ["W", 2.6, -2.61, 0.46], ["W", -2.64, 2.58, 0.48], ["W", -2.65, -2.64, 0.49], ["W", -0.1, 0.11, 3.8], ["O", -1.1, -3.65, 0.45], ["O", -1.01, -1.47, -3.39], ["O", -2.62, 2.33, -1.69], ["O", 1.13, 3.73, -0.04], ["O", 2.68, 2.29, -1.67]], "-1": [["O", 0.04, 0.31, -1.78], ["O", 1.16, -1.48, -0.05], ["O", -1.54, -1.11, -0.05], ["O", -1.16, 1.52, 0.36], ["O", 1.52, 1.16, 0.38], ["O", -0.05, -0.26, 2.05], ["W", -2.6, -2.58, 0.42], ["W", 2.6, -2.59, 0.43], ["W", -2.64, 2.58, 0.44], ["W", 2.66, 2.57, 0.45], ["W", -0.09, 0.09, 3.77], ["W", 0.1, 0.09, -3.88], ["O", -1.12, -3.7, 0.43], ["O", -1.02, -1.5, -3.44], ["O", 3.76, -1.07, -0.06], ["O", -2.64, 2.33, -1.72]], "-2": [["O", 0.04, 0.28, -1.78], ["O", 1.19, -1.5, -0.03], ["O", -1.52, -1.19, -0.04], ["O", 1.51, 1.17, 0.39], ["O", -1.21, 1.48, 0.35], ["O", -0.06, -0.27, 2.05], ["W", 2.58, -2.59, 0.43], ["W", -2.6, -2.58, 0.42], ["W", 2.65, 2.56, 0.46], ["W", -2.64, 2.58, 0.44], ["W", -0.1, 0.07, 3.78], ["W", 0.09, 0.08, -3.86], ["O", -1.01, -1.53, -3.43], ["O", 1.15, 3.73, -0.09], ["O", -2.66, 2.32, -1.73], ["O", 3.79, -1.12, -0.06]], "-4": [["O", -1.19, 1.49, 0.22], ["O", 1.19, -1.51, -0.02], ["O", 1.53, 1.15, 0.26], ["O", -1.53, -1.19, -0.08], ["O", 0.05, 0.18, -1.95], ["O", -0.05, -0.17, 2.01], ["W", -2.6, -2.57, 0.31], ["W", 2.6, -2.57, 0.34], ["W", 2.63, 2.55, 0.37], ["W", -2.61, 2.58, 0.33], ["W", -0.11, 0.03, 3.77], ["W", 0.07, 0.05, -3.8], ["O", 1.13, 3.72, -0.17], ["O", -1.13, -3.75, 0.38], ["O", 3.78, -1.08, -0.12], ["O", -3.8, 1.09, 0.33]]}}}, "notes": {"on all the methods": ["Charges from +2 to −4 were calculated, in a supercell of 64 atoms whose images lie 10.4 Å apart. There, at one mean-value k-point, away from Γ, VASP relaxed 137 defect structures with PBEsol, and then, with r²SCAN, the best at each charge that the defect held. A relaxation stops, often at its first step in the second functional, once it is predicted to gain under 4 meV more in the first or 8 meV in the second (16 after its first step), and that gain is counted. One that runs out of steps may have up to 50 meV left. The size correction (after Kumagai and Oba) uses a static permittivity of 10 to 61 by axis. Of the structures in PBEsol, 44 began from random distortions, at charges of +2, +1, 0, −1, −2, −3 and −4. Where PBEsol left other forms near the best there, the lowest few were relaxed in r²SCAN too. Last, at +1, 16 in PBEsol began with two of the host's O atoms joined. That stage found no clearly lower state that is counted.", "Only the nearest neighbours are listed, so longer bonds may be left out.", "Every value leaves out spin–orbit coupling, which in r²SCAN narrows the host's gap by 0.05 eV (2%).", "The host was relaxed with its symmetry kept. On a coarser k-mesh that both codes took, VASP's gap with the supercell's PAW files differs from our DFT code's in HSE06 by −0.182 eV (−5.9%), and in DD-RSH-CAM by −0.275 eV (−7.0%). The conduction-band bottom is set by our DFT code's gap, so depths below it from VASP's cells would change by as much against VASP's own.", "DD-RSH-CAM's share of exact exchange comes from the electronic permittivity in r²SCAN, and wasn't made self-consistent. Fitted to the screening in the random-phase approximation on r²SCAN's bands, its inverse range is 1.33 Å⁻¹.", "The search can still miss a lower structure. In 91 settled defects of a random sample, twelve further random starting structures at each charge that they held lowered the least energy at some Fermi level by over 0.1 eV in 11, in r²SCAN's first supercell. The median of those falls was 0.4 eV (17% of the gap), and the largest 1.9 eV. Counting unstable charges too, 27 of 424 states fell by over 0.1 eV. This record's values include no such further random structures.", "To scale any error here, 0.1 eV is 3.2% of this crystal's gap in HSE06. The tests and other runs of ours that the methods' notes cite mostly used earlier builds of the programs."], "on r²SCAN": ["Aligned by the mean electrostatic potential, HSE06's valence-band top lies 0.67 eV below r²SCAN's, and its conduction-band bottom 0.33 eV above r²SCAN's, whose gap is 2.10 eV with the supercell's settings. Unless it is said below, a deep level stays put while those edges move, so its depth changes by that edge's shift.", "With r²SCAN, VASP also relaxed the states that are stable or nearly so in a larger supercell, of 160 atoms whose images lie 13.9 Å apart, and corrected them likewise. That changed their energies by +0.02 eV at +2, +0.03 eV at +1, +0.01 eV at 0, −0.01 eV at −1, −0.11 eV at −2, −0.05 eV at −3 and −0.06 eV at −4. The results include those changes, while the structures and the relaxation that follows a capture are the first cell's. Any other charge takes the change of the nearest one that was repeated. Counting from the valence-band top, the first cell alone gave (+2/+1) at 1.11 eV; (+1/0) at 1.31 eV; (0/−1) at 1.58 eV; (−1/−2) at 2.26 eV; (−2/−3) at 2.72 eV; (−3/−4) at 2.77 eV. A still larger cell might move (−1/−2) by up to as much again, either way.", "The level (−2/−4) takes more than one electron at once, but there the charge −3 lies 0.02 eV higher, so near that a negative U isn't shown.", "At a charge of −4, it has 6 O at 1.92 to 2.02 Å, where W had 6 O at 1.75 to 2.18 Å. At a charge of −2, with two unpaired electrons and 64% of the atoms' spin on one Ru, it has 6 O at 1.81 to 2.07 Å, where W had 6 O at 1.75 to 2.18 Å. At a charge of −1, with three unpaired electrons and 62% of the atoms' spin on one Ru, it has 6 O at 1.80 to 2.07 Å, where W had 6 O at 1.75 to 2.18 Å. At a charge of 0, with two unpaired electrons and 60% of the atoms' spin on one Ru, it has 6 O at 1.74 to 2.11 Å, where W had 6 O at 1.75 to 2.18 Å. At a charge of +1, with one unpaired electron and 47% of the atoms' spin on one Ru, it has 5 O at 1.70 to 1.95 Å, where W had 5 O at 1.75 to 2.00 Å.", "At a charge of −1 the defect can capture a hole from the valence-band top, which frees 1.56 eV. The atoms then move, by 2.6 amu^½ Å in mass-weighted distance, and give 0.72 eV to phonons, so the emission peaks at 0.84 eV. Of that relaxation, 0.27 eV is the correction for the cell's size, mostly for the ions' polarisation beyond it. The motion and its forces are only those within the cell. By the forces that set off that motion, the phonons' mean energy is 70 meV, and so the Huang–Rhys factor is 10. That makes the band 0.53 eV wide at half its height in the cold, and 0.57 eV at 300 K. The two states' parabolas cross 0.24 eV up, which is the classical barrier to capture without light. Any error in HSE06's gap passes into these energies. Stiff modes rule the phonons' mean energy, so the Huang–Rhys factor is a lower bound. This isn't the light of a transition within Ru's own d or f shells, which wasn't calculated. The hole is taken from its band's edge, though by this method it first traps itself in this crystal, by 0.39 eV, which would lower the zero-phonon line by as much. In our tests of an earlier version of this method in GaN, emission peaks were 0.15 to 0.9 eV too low, or 4 to 26% of its gap.", "Where Ru has a partly filled d or f shell, its levels are less sure, since r²SCAN misplaces such a shell. No sure result came of the search for a distortion that traps a hole at a charge of −4, so a lower state at a charge of −3 may have been missed.", "These further numbers aren't settled. At a charge of −3 the search for a trapped hole found one that is bound by 2.28 eV, but its level reached the gap's other edge, where this method can't follow it. The distortion that traps the hole costs 0.54 eV, so that its light would peak at 0.28 eV.", "O₂ is taken as no richer than at 1000 K and 1 bar, and all else is at 0 K. With the Fermi level less than 0.11 eV above the valence-band top, or less than 0.24 eV below the conduction-band bottom, its energy is below zero, so it would form until it had pushed the Fermi level back.", "The charge +1 is stable by only 0.08 eV, which is within this method's error, so it may not be stable at all. Its structure at a charge of +2 isn't described here, and may differ by bonds that are broken or made. In such a compound of W, HSE06's gap may be too wide as well as too narrow, and the levels' depths err with it. The edges' error also passes into the formation energies of charged states, and of those with a shallow or localised carrier.", "The chemical potentials rest on energies at 0 K in r²SCAN, by our DFT code, of the elements, the host and any competing phases, each relaxed within its symmetry and searched for lower magnetic states in small cells. Those phases were picked from lists of known and predicted crystals by earlier calculations and learned potentials' estimates, so one may have been missed. Unmeasured cells that seem to be only the host with a little of the guest weren't counted."], "on HSE06": ["Our DFT code then relaxed the perfect cell and eight of the defect's structures in HSE06, on the same lattice. The perfect cell's atoms moved by up to 0.07 Å, which gained 0.30 eV, and the defect's structures were given the same moves beforehand. The valence-band top and the gap of 3.17 eV are HSE06's by our DFT code for the crystal's own cell, whose atoms were relaxed likewise, but on a k-mesh and with its symmetry kept. That widened the gap by 0.06 eV.", "At each structure's end our DFT code searched for a lower electronic state, with the net spin free. The atoms were held in that search, so it can miss a state that is lower only once they have moved. For the states that count it found none more than 0.03 eV lower.", "At a charge of −1 the defect was also relaxed from this hybrid's state at a charge of −2, with a further hole put on another O nearby, which gave no clearly lower state with that hole trapped.", "With r²SCAN, VASP also relaxed the states that are stable or nearly so in a larger supercell, of 160 atoms whose images lie 13.9 Å apart, and corrected them likewise. That changed their energies by +0.02 eV at +2, +0.03 eV at +1, +0.01 eV at 0, −0.01 eV at −1, −0.11 eV at −2, −0.05 eV at −3 and −0.06 eV at −4. HSE06 wasn't run in that cell, and its energies at those charges are given the same changes. A still larger cell might move a level by up to as much again, either way. Any other charge takes the change of the nearest one that was repeated.", "As the Fermi level rises through the gap, the defect's charge goes from +2 to +1, then 0, then −1, then −2, then −3, then −4. (+2/+1) lies 0.73 eV above the valence-band top and 2.44 eV below the conduction-band bottom. (+1/0) lies 0.96 eV above the valence-band top and 2.21 eV below the conduction-band bottom. (0/−1) lies 1.35 eV above the valence-band top and 1.82 eV below the conduction-band bottom. (−1/−2) lies 2.03 eV above the valence-band top and 1.13 eV below the conduction-band bottom. (−2/−3) lies 2.80 eV above the valence-band top and 0.37 eV below the conduction-band bottom. (−3/−4) lies 2.95 eV above the valence-band top and 0.21 eV below the conduction-band bottom.", "Counting from the valence-band top, the study from r²SCAN's energies, in HSE06's gap of 3.10 eV on r²SCAN's structure, has (+2/+1) at 1.12 eV; (+1/0) at 1.29 eV; (0/−1) at 1.56 eV; (−1/−2) at 2.16 eV; (−2/−4) at 2.77 eV.", "At a charge of −4, it has 6 O at 1.93 to 2.02 Å, where W had 6 O at 1.74 to 2.18 Å. At a charge of −3, with one unpaired electron and 68% of the atoms' spin on one Ru, it has 6 O at 1.91 to 2.05 Å, where W had 6 O at 1.74 to 2.18 Å. At a charge of −2, with two unpaired electrons and 63% of the atoms' spin on one Ru, it has 6 O at 1.78 to 2.07 Å, where W had 6 O at 1.74 to 2.18 Å. At a charge of −1, with three unpaired electrons and 59% of the atoms' spin on one Ru, it has 6 O at 1.77 to 2.06 Å, where W had 6 O at 1.74 to 2.18 Å. At a charge of 0, with two unpaired electrons and 54% of the atoms' spin on one Ru, it has 5 O at 1.70 to 1.97 Å, where W had 5 O at 1.74 to 1.99 Å.", "The defect's own relaxation in HSE06 gained 0.13 eV at +2, 0.05 eV at +1, 0.08 eV at 0, 0.05 eV at −1, 0.06 eV at −2, 0.07 eV at −3 and 0.07 eV at −4.", "At a charge of 0 the defect can capture an electron from the conduction-band bottom, which frees 1.82 eV. The atoms then move, by 3.2 amu^½ Å in mass-weighted distance, and give 1.01 eV to phonons, so the emission peaks at 0.80 eV. Of that relaxation, 0.36 eV is the correction for the cell's size, mostly for the ions' polarisation beyond it. The motion and its forces are only those within the cell. By the forces that set off that motion, the phonons' mean energy is 90 meV. That makes the band 0.71 eV wide at half its height in the cold, and 0.73 eV at 300 K. The two states' parabolas cross 0.16 eV up, which is the classical barrier to capture without light. Any error in HSE06's gap passes into these energies. Stiff modes rule the phonons' mean energy, and far softer ones the atoms' motion, so that Huang–Rhys factor can't be trusted. This isn't the light of a transition within Ru's own d or f shells, which wasn't calculated. This hybrid's light, as it's calculated here, wasn't checked against measurement.", "Where Ru has a partly filled d or f shell, its levels are less sure, since its starting structures and spins come from semilocal functionals, and a hybrid too can misplace such a shell. That near the conduction-band bottom, and at so high a charge, (−3/−4) may not lie in the gap at all, given the error of the correction for the cell's size. No sure result came of the search for a distortion that traps a hole at a charge of −4, so a lower state at a charge of −3 may have been missed.", "The charges +1 and −3 are stable by 0.11 eV at most, which is within this method's error, so they may not all be stable. In such a compound of W, HSE06's gap may be too wide as well as too narrow, and the levels' depths err with it.", "The search can miss holes that are trapped on separate anions, and the hybrid was given a further start for them only where its notes say so, on one choice of atoms. So a state with several holes may lie lower than any here, by some tenths of an eV or more, which would move or add levels on the valence band's side.", "A further hole began with its spin parallel to the others. "], "on DD-RSH-CAM": ["Our DFT code then relaxed the perfect cell and eight of the defect's structures in DD-RSH-CAM, on the same lattice. The perfect cell's atoms moved by up to 0.16 Å, which gained 1.24 eV, and the defect's structures were given the same moves beforehand. The valence-band top and the gap of 3.86 eV are DD-RSH-CAM's by our DFT code for the crystal's own cell, whose atoms were relaxed likewise, but on a k-mesh and with its symmetry kept. That narrowed the gap by 0.04 eV. DD-RSH-CAM's share of exact exchange falls from 100% at short range to 19% at long range, which is the inverse of the crystal's electronic permittivity, and is half way between at 0.4 Å. Where a band edge is made of d levels whose shell isn't full, DD-RSH-CAM's gap can be far too wide: by 1 to 3 eV in the monoxides from MnO to NiO (Liu et al., 2020, J. Phys.: Condens. Matter 32, 015502). In our tests it is 0.7 eV too wide in TiO₂, whose shell is empty, and in LiCoO₂, whose cobalt has no moment, it is 6.5 eV where HSE06 gives 4.2.", "At each structure's end our DFT code searched for a lower electronic state, with the net spin free. The atoms were held in that search, so it can miss a state that is lower only once they have moved. At a charge of +2 it found a state 0.36 eV lower, with a net moment of 0.0 μB, which isn't counted, since the host's atoms take moments in it. At a charge of +1 the state that counts is that search's, with one unpaired electron, and lies 0.20 eV below the state with one unpaired electron from which the search began, which is part of its gain on relaxing.", "At a charge of −1 the defect was also relaxed from this hybrid's state at a charge of −2, with a further hole put on another O nearby, which gave no clearly lower state with that hole trapped.", "With r²SCAN, VASP also relaxed the states that are stable or nearly so in a larger supercell, of 160 atoms whose images lie 13.9 Å apart, and corrected them likewise. That changed their energies by +0.02 eV at +2, +0.03 eV at +1, +0.01 eV at 0, −0.01 eV at −1, −0.11 eV at −2, −0.05 eV at −3 and −0.06 eV at −4. DD-RSH-CAM wasn't run in that cell, and its energies at those charges are given the same changes. A still larger cell might move a level by up to as much again, either way. Any other charge takes the change of the nearest one that was repeated.", "As the Fermi level rises through the gap, the defect's charge goes from +2 to +1, then 0, then −1, then −2, then −3, then −4. (+2/+1) lies 0.04 eV above the valence-band top and 3.82 eV below the conduction-band bottom. (+1/0) lies 1.42 eV above the valence-band top and 2.44 eV below the conduction-band bottom. (0/−1) lies 1.73 eV above the valence-band top and 2.13 eV below the conduction-band bottom. (−1/−2) lies 2.49 eV above the valence-band top and 1.37 eV below the conduction-band bottom. (−2/−3) lies 3.33 eV above the valence-band top and 0.53 eV below the conduction-band bottom. (−3/−4) lies 3.61 eV above the valence-band top and 0.25 eV below the conduction-band bottom.", "Counting from the valence-band top, the study from r²SCAN's energies, in HSE06's gap of 3.1 eV, has (+2/+1) at 1.12 eV; (+1/0) at 1.29 eV; (0/−1) at 1.56 eV; (−1/−2) at 2.16 eV; (−2/−4) at 2.77 eV. That puts (+2/+1) 1.98 eV, (+1/0) 1.82 eV, (0/−1) 1.54 eV, (−1/−2) 0.95 eV and (−2/−4) 0.33 eV below HSE06's conduction-band bottom.", "At a charge of −4, it has 6 O at 1.93 to 2.04 Å, where W had 6 O at 1.72 to 2.18 Å. At a charge of −3, with one unpaired electron and 72% of the atoms' spin on one Ru, it has 6 O at 1.91 to 2.06 Å, where W had 6 O at 1.72 to 2.18 Å. At a charge of −2, with two unpaired electrons and 65% of the atoms' spin on one Ru, it has 6 O at 1.76 to 2.08 Å, where W had 6 O at 1.72 to 2.18 Å. At a charge of −1, with three unpaired electrons and 61% of the atoms' spin on one Ru, it has 6 O at 1.74 to 2.05 Å, where W had 6 O at 1.72 to 2.18 Å. At a charge of 0, with two unpaired electrons and 71% of the atoms' spin on one Ru and one O, it has 6 O at 1.76 to 1.98 Å, where W had 6 O at 1.72 to 2.18 Å.", "The defect's own relaxation in DD-RSH-CAM gained 0.26 eV at +2, 0.47 eV at +1, 0.32 eV at 0, 0.11 eV at −1, 0.14 eV at −2, 0.20 eV at −3 and 0.24 eV at −4.", "At a charge of 0 the defect can capture an electron from the conduction-band bottom, which frees 2.13 eV. The atoms then move, by 3.1 amu^½ Å in mass-weighted distance, and give 0.99 eV to phonons, so the emission peaks at 1.14 eV. Of that relaxation, 0.37 eV is the correction for the cell's size, mostly for the ions' polarisation beyond it. The motion and its forces are only those within the cell. By the forces that set off that motion, the phonons' mean energy is 84 meV, and so the Huang–Rhys factor is 12. That makes the band 0.68 eV wide at half its height in the cold, and 0.71 eV at 300 K. The two states' parabolas cross 0.33 eV up, which is the classical barrier to capture without light. Any error in DD-RSH-CAM's gap passes into these energies. Stiff modes rule the phonons' mean energy, so the Huang–Rhys factor is a lower bound. This isn't the light of a transition within Ru's own d or f shells, which wasn't calculated. This hybrid's light, as it's calculated here, wasn't checked against measurement.", "Where Ru has a partly filled d or f shell, its levels are less sure, since its starting structures and spins come from semilocal functionals, and a hybrid too can misplace such a shell. That near the valence-band top, and at so high a charge, (+2/+1) may not lie in the gap at all, given the error of the correction for the cell's size. That near the conduction-band bottom, and at so high a charge, (−3/−4) may not lie in the gap at all, given the error of the correction for the cell's size. No sure result came of the search for a distortion that traps a hole at a charge of −4, so a lower state at a charge of −3 may have been missed.", "The search can miss holes that are trapped on separate anions, and the hybrid was given a further start for them only where its notes say so, on one choice of atoms. So a state with several holes may lie lower than any here, by some tenths of an eV or more, which would move or add levels on the valence band's side.", "A further hole began with its spin parallel to the others. "]}, "run_times": ["HSE06 single point, with a search for lower states, in our DFT code, 2 runs (64 atoms): 390 to 575 s each on 8 vCPUs (AMD EPYC, Intel Xeon).", "HSE06 relaxation, with a search for lower states, in our DFT code, 9 runs (64 atoms): 168 to 2,757 s each on 8 vCPUs (AMD EPYC, Intel Xeon).", "HSE06 band edges of the host in our DFT code (16 atoms): 20 s on 16 vCPUs (AMD EPYC).", "HSE06 relaxation of the host's own cell in our DFT code (16 atoms): 77 s on 8 vCPUs (AMD EPYC).", "HSE06 band edges of the host in our DFT code (16 atoms): 58 s on 8 vCPUs (Intel Xeon).", "DD-RSH-CAM single point, with a search for lower states, in our DFT code, 2 runs (64 atoms): 540 to 1,272 s each on 8 vCPUs (AMD EPYC, Intel Xeon).", "DD-RSH-CAM relaxation, with a search for lower states, in our DFT code, 9 runs (64 atoms): 377 to 7,067 s each on 8 vCPUs (AMD EPYC, Intel Xeon).", "DD-RSH-CAM band edges of the host in our DFT code (16 atoms): 30 s on 16 vCPUs (AMD EPYC).", "DD-RSH-CAM relaxation of the host's own cell in our DFT code (16 atoms): 395 s on 8 vCPUs (Intel Xeon).", "DD-RSH-CAM band edges of the host in our DFT code (16 atoms): 154 s on 8 vCPUs (Intel Xeon).", "HSE06 single point of a reference in our DFT code, 2 runs (1 to 2 atoms): 19 to 45 s each on 8 vCPUs (AMD EPYC).", "r²SCAN single point, with a search for lower states, in our DFT code, 7 runs (64 atoms): 47 to 122 s each on 8 vCPUs (AMD EPYC, Intel Xeon).", "r²SCAN single point of a reference in our DFT code, 2 runs (1 to 2 atoms): 4 to 10 s each on 8 vCPUs (AMD EPYC).", "G₀W₀ of the host in our DFT code (16 atoms): 9 s on 16 vCPUs (AMD EPYC).", "G₀W₀ of a doped supercell in our DFT code (64 atoms): 111 s on 16 vCPUs (Intel Xeon)."]}